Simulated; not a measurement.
{"formula": "CsIn2TiI6", "space_group": "Cm", "property": "magnetic ground state among collinear orders", "method": {"name": "r²SCAN+U+rVV10 (U = 1.4 eV on Ti)", "program": "dft", "known_error": "On oxides and halides with a U in our tests, it told rightly whether a magnet has a net moment or is an antiferromagnet in 158 of 184, missed measured ordered moments by 0.3 μB on average, and gave an order to 10 of 11 that really have none. Its competing phases and elements may have used any of our builds. Put on one zero, their energies agreed within 0.13 meV per atom in nine of ten, but about one magnetic run in fifty ended in another state."}, "notes": ["The moments are spins alone, and a site's is that within a sphere whose radius is about 0.4 of its atom's shortest bond.", "A label such as I1 counts that element's sites, in the structure's order.", "The values with spin–orbit coupling rest on a further run, with no atom moved and the spins started along c. All the others leave it out.", "In our tests on five chlorides and bromides, the gap in r²SCAN with a U was up to 1.5 eV too narrow.", "A U can give moments to a compound with one d electron that really has none, as it does the metal SrVO₃, and VO₂, whose ions really pair.", "With a U, an order of the d orbitals can distort a crystal far more than it really does."], "caution": "Some of these results are doubtful; see the notes after them.", "values": {"magnetic_order": "antiferromagnetic", "kind_of_order_is_decided_in_this_method": false, "net_moment_μB_per_formula_unit": 0.0, "site_moments_μB": {"Ti": [0.95, -0.95], "I1": [0.03, -0.03]}, "with_spin_orbit": {"sizes_of_spin_moments_μB": {"Ti": 0.95}}, "without_it_on_the_same_k_points": {"sizes_of_spin_moments_μB": {"Ti": 0.95}}, "list_of_orders": [{"order": "the ground state's order (spins opposed in none of the Ti–Ti pairs at 8.05 Å and all at 8.11 Å)", "energy_meV_per_magnetic_atom": -1.0}, {"order": "spins opposed in half of the Ti–Ti pairs at 8.05 Å and half at 8.11 Å", "energy_meV_per_magnetic_atom": -0.9}, {"order": "spins opposed in all of the Ti–Ti pairs at 8.05 Å and none at 8.11 Å", "energy_meV_per_magnetic_atom": -0.6}, {"order": "spins opposed in all of the Ti–Ti pairs at 8.05 Å and all at 8.11 Å", "energy_meV_per_magnetic_atom": -0.5}, {"order": "parallel spins", "energy_meV_per_magnetic_atom": 0}]}, "structure": {"cell": {"a": 12.856, "b": 9.69, "c": 8.263, "beta": 129.32}, "sites": [["Cs", "2a", 0, 0, 0], ["In", "4b", 0.021, 0.3329, 0.4769], ["Ti", "2a", 0.2917, 0, 0.7931], ["I", "2a", 0.5593, 0, 0.1035], ["I", "2a", 0.9995, 0, 0.4803], ["I", "4b", 0.254, 0.2182, 0.9893], ["I", "4b", 0.2952, 0.2072, 0.5519]], "relaxed_in": "r²SCAN+U+rVV10 (U = 1.4 eV on Ti)", "starting_structure": "a calculated one from the Alexandria database"}, "ground_state": {"method": "r²SCAN+U+rVV10", "program": "dft", "energy_above_hull_meV_per_atom": 27}, "notes_on_the_results": {"notes": ["By their coarse meshes of k-points, the list's energies can be several meV off.", "The crystal's relaxation began in space group R3 with 10 atoms in the primitive cell, and didn't keep that symmetry.", "The magnetic order is undecided, since the lowest states are too close to rank with confidence. One of them has a net moment of 1.0 μB per formula unit, and the values are for another. Spins are parallel out to 8.05 Å, and opposed in all of the Ti–Ti pairs at 8.11 Å and in all at 8.26 Å. The spins form alternating (001) layers, 6.4 Å apart. With its spins parallel, the net moment is 1.00 μB per formula unit, which counts the spin outside the spheres too. The spins lie 8.0 Å or more apart and hardly couple, so they would be paramagnetic at all but the lowest temperatures.", "This is the lowest state found from ten collinear starts. The list's distances and energies, per Ti, are from rougher runs with fewer k-points, on the structure relaxed from parallel spins. With the full k-points, and relaxed only where that promised a gain, this state lies 0.9 meV per Ti below parallel spins. Relaxing this order promised next to no gain, so its structure is the one to which the parallel start relaxed. The gap depends on the order: in r²SCAN+U+rVV10 and on the same k-points, another state, with a net moment of 1.0 μB per formula unit, has a gap that is 0.12 eV narrower. The list leaves out the state without moments, which lies at +910.", "The electrons with a U may settle in several states, and this is the lowest that a search found in this cell. The orbitals with a U have less symmetry than the starting structure, and the atoms were free to follow. A run that starts from free atoms' orbitals, with high parallel spins, ends instead in a metal. That lies 32 meV per atom above the lowest state that a search of the orbitals finds, with both on a starting guess that a learned potential had relaxed and DFT hadn't."]}}